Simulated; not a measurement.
{"formula": "Ca(H2SO4)2(HSO4)2", "space_group": "P-1", "property": "surface energy and band edges", "of": {"face": "(0 1 1)", "termination": "O (out of SO3), with H at 0.80 Å, SO2 (out of SO3) at 1.04 Å and O at 1.46 Å beneath it as cut"}, "method": {"name": "r²SCAN+rVV10 on a slab, with HSE06 for the band edges that are marked so", "program": "dft", "known_error": "In our tests on ten faces, ionisation energies were on average 0.4 eV off in HSE06 and 0.8 in r²SCAN, and up to 1.1 and 1.7 too low (MgO), and seven faces' affinities 0.3 and 0.4 eV off on average, and up to 0.9 and 1.2; the surface energy is untested."}, "notes": ["The band edges are the crystal's own, and leave out the face's states in the gap.", "Layers, chains or molecules can stay where the learned potential left them, with forces under the limit, so the outer atoms' moves are unsure.", "The cut isn't flat, but goes round some atoms.", "The slab is bare and stoichiometric. A learned potential (PET-OMat) chose its cut and starting positions, from which r²SCAN+rVV10 relaxed it, with its middle held. A reconstruction may have been missed.", "The remaining notes are on the crystal's structure and ground state.", "The gap in r²SCAN+rVV10 is typically 20 to 30% too narrow, by our tests."], "caution": "Some of these results are doubtful; see the notes after them.", "structure": {"cell": {"a": 5.262, "b": 7.854, "c": 8.13, "alpha": 88.18, "beta": 73.66, "gamma": 78.32}, "sites": [["Ca", "1a", 0, 0, 0], ["H", "2i", 0.2522, 0.0333, 0.4141], ["H", "2i", 0.2896, 0.4723, 0.6553], ["H", "2i", 0.3273, 0.5304, 0.1911], ["S", "2i", 0.0806, 0.3398, 0.26], ["S", "2i", 0.4697, 0.8205, 0.2481], ["O", "2i", 0.0325, 0.754, 0.8418], ["O", "2i", 0.1468, 0.5452, 0.6054], ["O", "2i", 0.2266, 0.464, 0.1349], ["O", "2i", 0.2594, 0.2406, 0.3489], ["O", "2i", 0.2732, 0.1276, 0.7744], ["O", "2i", 0.3482, 0.8738, 0.1101], ["O", "2i", 0.273, 0.9045, 0.4202], ["O", "2i", 0.4896, 0.6325, 0.2758]], "relaxed_in": "r²SCAN+rVV10", "starting_structure": "a calculated one from the Materials Project", "slab": {"atoms": 108, "thickness_A": 21.6, "surface_cell": {"a": 5.26, "b": 11.12, "gamma": 93.6}}}, "values": {"surface_energy_J_per_m2": 0.35, "ionisation_energy_eV": 9.17, "electron_affinity_eV": 2.4, "ionisation_energy_hse06_eV": 10.07, "electron_affinity_hse06_eV": 1.99, "gap_at_face_eV": 6.13, "filled_surface_states_above_valence_top_eV": 0.64, "tensile_surface_stress_averaged_over_directions_N_per_m": 0.1, "outer_atoms_move_out_from_slab_middle_A": {"O": 0.12}}, "ground_state": {"method": "r²SCAN+rVV10", "program": "dft", "energy_above_hull_meV_per_atom": 4, "magnetic_order": "none"}, "notes_on_the_results": {"notes": ["Relaxing moves H atoms by up to 2.0 Å, so the values are of a face that has rearranged, and may no longer end as it was cut.", "The gap is wider than any in our tests, so the band edges may be off by more than in those.", "The cut breaks 3.4 Ca–O (2.31 Å) bonds per nm², besides 3.4 H···O (1.70 Å) hydrogen bonds, for the two new faces together.", "Another cut of this face, which the learned potential puts about as low or lower, wasn't calculated to the end or failed a check.", "The remaining notes are on the crystal's structure and ground state.", "Learned potentials relaxed some other structures of this formula and put them higher, and DFT didn't calculate them, so one may still be lower."]}, "run_times": {"this_property": ["The learned potential PET-OMat, first guess at the structure, which DFT may not use (27 atoms): 12 s on 4 vCPUs (AMD EPYC).", "The learned potential PET-OMat, screening and relaxations of candidate slabs, 3 runs (at most 128 atoms): from 2.9 min (1 face) to 8.8 min (12 faces) on 16 vCPUs (Intel Xeon), summing to 17 min.", "r²SCAN+rVV10 relaxation in a fixed cell, 7 runs (cell with vacuum): from 35 s (54 atoms, 12 k-points, 8 steps) to 93 s (81 atoms, 8 k-points, 13 steps) on 16 vCPUs (AMD EPYC), summing to 7.4 min.", "r²SCAN+rVV10 single point, 13 runs: from 7 s (27 atoms, 48 k-points) to 34 s (108 atoms, 8 k-points, cell with vacuum) on 16 vCPUs (AMD EPYC), summing to 4.2 min.", "r²SCAN+rVV10 single point with band energies, 4 runs: from 5 s (27 atoms, 32 k-points, bands at 1 k-point) to 76 s (108 atoms, 8 k-points, bands at 22 k-points, cell with vacuum) on 16 vCPUs (AMD EPYC), summing to 3.8 min.", "r²SCAN+rVV10 single point with band energies (27 atoms, 18 k-points, bands at 1 k-point): 11 s on 4 vCPUs (AMD EPYC).", "HSE06 single point with band energies (27 atoms, 18 k-points, bands at 1 k-point): 13 s on 16 vCPUs (AMD EPYC).", "HSE06 single point, 3 runs (6 k-points, cell with vacuum): from 50 s (54 atoms) to 1.9 min (81 atoms) on 16 vCPUs (AMD EPYC), summing to 3.6 min.", "Together these used 9.7 vCPU-hours.", "These runs were for 4 cuts of its faces together."]}}